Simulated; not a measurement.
{"formula": "SrLa3MgAlO8", "space_group": "Amm2", "property": "band gap under pressure", "method": {"name": "r²SCAN, from cells of slightly less and more volume with the shape and atoms relaxed, at 0 K", "program": "dft", "known_error": "In our tests of r²SCAN on nine mostly stiff crystals without moments, the gap's dE/d ln V was on average 1.0 eV from the measured one and its dE/dP 7 meV per GPa, though a soft crystal's error per GPa can be many times that."}, "notes": ["The remaining notes are on the crystal's structure and ground state.", "The gap in r²SCAN is typically 20 to 30% too narrow, by our tests."], "caution": "Some of these results are doubtful; see the notes after them.", "structure": {"cell": {"a": 5.396, "b": 5.415, "c": 12.601}, "sites": [["Sr", "2a", 0, 0, 0], ["La", "2a", 0, 0, 0.2799], ["La", "2b", 0.5, 0, 0.5041], ["La", "2b", 0.5, 0, 0.7825], ["Mg", "2b", 0.5, 0, 0.1374], ["Al", "2a", 0, 0, 0.6434], ["O", "2a", 0, 0, 0.4734], ["O", "2a", 0, 0, 0.8037], ["O", "2b", 0.5, 0, 0.3171], ["O", "2b", 0.5, 0, 0.968], ["O", "8f", 0.2435, 0.2397, 0.6443]], "relaxed_in": "r²SCAN", "starting_structure": "a calculated one from the Materials Project"}, "values": {"gap_slope_with_pressure_meV_per_GPa": -8.3, "gap_slope_with_log_volume_eV": 1.28, "least_direct_gap_slope_with_log_volume_eV": 0.59, "hydrostatic_bulk_modulus_GPa": 153}, "ground_state": {"method": "r²SCAN", "program": "dft", "energy_above_hull_meV_per_atom": 5, "band_gap_eV": 3.2, "magnetic_order": "none"}, "notes_on_the_results": {"notes": ["With 2% less and more volume (steps of 0.02 in ln V), and the shape and atoms relaxed, the pressure changes by +3.21 and −2.92 GPa, which is a bulk modulus of 153 GPa. Each 1% of volume changes a by 0.33%, b by 0.36% and c by 0.31%.", "The r²SCAN gap changes by −27 meV when squeezed and by +24 meV when stretched, so dE/d ln V is 1.28 eV and dE/dP is −8.3 meV per GPa.", "The least direct gap changes by −14 meV when squeezed and by +10 meV when stretched, so its dE/d ln V is 0.59 eV and its dE/dP is −3.9 meV per GPa.", "A slope of under 1 eV in the volume is within the method's error, so even its sign is unsure."]}, "run_times": {"this_property": ["r²SCAN relaxation in a fixed cell, 6 runs (14 atoms, 200 k-points): from 13 s (2 steps) to 27 s (6 steps) on 16 vCPUs (AMD EPYC), summing to 2.0 min.", "r²SCAN single point with band energies, 3 runs (14 atoms, 75 k-points, bands at 49 k-points): 19 to 22 s each on 4 vCPUs (AMD EPYC), summing to 63 s.", "Together these used 37 vCPU-minutes."]}}